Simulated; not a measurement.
{"formula": "MnPt4Zn5", "space_group": "Pmma", "property": "magnetic ground state among collinear orders", "method": {"name": "r²SCAN", "program": "dft", "known_error": "On metals of V to Ni other than oxides and halides in our tests, it told rightly whether a magnet has a net moment or is an antiferromagnet in 82 of 96, made strong magnets' net moments 14% too large on average, and gave moments to 13 of 22 that have no magnetic order. Its competing phases and elements may have used any of our builds. Put on one zero, their energies agreed within 0.13 meV per atom in nine of ten, but about one magnetic run in fifty ended in another state."}, "notes": ["The moments are spins alone, and a site's is that within a sphere whose radius is about 0.4 of its atom's shortest bond.", "The values with spin–orbit coupling rest on a further run, with no atom moved and the spins started along c. All the others leave it out.", "Plain r²SCAN's moments in the antiferromagnetic metals that we tested were about right where the measured ones are large, but 1 to 2 μB too high where those are about 2 μB or less. Plain r²SCAN also gives moments, small or large, to many metals that have no magnetic order."], "caution": "Some of these results are doubtful; see the notes after them.", "structure": {"cell": {"a": 4.453, "b": 14.059, "c": 4.539}, "sites": [["Mn", "2e", 0.25, 0, 0.2069], ["Pt", "4k", 0.25, 0.1944, 0.2113], ["Pt", "4k", 0.25, 0.3986, 0.2162], ["Zn", "2f", 0.25, 0.5, 0.7151], ["Zn", "4k", 0.25, 0.1005, 0.706], ["Zn", "4k", 0.25, 0.2982, 0.7127]], "relaxed_in": "r²SCAN", "starting_structure": "a calculated one from the Alexandria database"}, "values": {"magnetic_order": "antiferromagnetic", "kind_of_order_is_decided_in_this_method": true, "net_moment_μB_per_formula_unit": 0.0, "site_moments_μB": {"Mn": [3.83, -3.83]}, "with_spin_orbit": {"sizes_of_spin_moments_μB": {"Mn": 3.83}}, "without_it_on_the_same_k_points": {"sizes_of_spin_moments_μB": {"Mn": 3.84}}, "list_of_orders": [{"order": "parallel spins", "energy_meV_per_magnetic_atom": 0}, {"order": "spins opposed in none of the Mn–Mn pairs at 3.17 Å, none at 4.48 Å and all at 14.18 Å", "energy_meV_per_magnetic_atom": 7.1}, {"order": "the ground state's order (spins opposed in half of the Mn–Mn pairs at 3.17 Å, half at 4.48 Å and none at 14.18 Å)", "energy_meV_per_magnetic_atom": 15.0}, {"order": "spins opposed in all of the Mn–Mn pairs at 3.17 Å, none at 4.48 Å and all at 14.18 Å", "energy_meV_per_magnetic_atom": 18.6}]}, "ground_state": {"method": "r²SCAN", "program": "dft", "energy_above_hull_meV_per_atom": 92}, "notes_on_the_results": {"notes": ["By their coarse meshes of k-points, the list's energies can be several meV off.", "In a separate calculation of its elastic constants at 0 K, a strain lowered the structure's energy, so it came out mechanically unstable. These values are for it undistorted.", "The crystal's relaxation began in space group P4/mmm with 10 atoms in the primitive cell, and didn't keep that symmetry.", "Spins are opposed in all of the Mn–Mn pairs at 2.91 Å and in none at 3.47 Å. The spins form (001) layers 1.9 to 2.7 Å apart, two up and two down. In the usual tetragonal axes of the undistorted crystal, they are (110) layers.", "This is the lowest state found from seven collinear starts. The list's distances and energies, per Mn, are from rougher runs with fewer k-points, on the structure to which parallel spins first relaxed. With the two compared states relaxed and with the full k-points, this state lies 12.8 meV per Mn below parallel spins. The list leaves out further states, from +22 up.", "This order ends lower than in the list, after a relaxation that strains the crystal by up to 1.3% and shifts atoms by up to 0.20 Å.", "Parallel spins gain 13.7 meV per Mn by a distortion that changes the crystal's symmetry, to which an opposed order led, and the comparison allows for that."]}}